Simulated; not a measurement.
{"formula": "Y2RuCuC", "space_group": "P4/mmm", "property": "Mössbauer parameters", "of": {"nucleus": "99Ru"}, "method": {"name": "r²SCAN", "program": "dft", "known_error": "In our tests its isomer shifts missed 11 measured ones by 0.06 mm/s on average, of a range of 1.9."}, "notes": ["The parameters are for atoms at rest. Velocities are for the γ ray of 89.4 keV. The coupling is eQVzz, for the excited level's tabulated quadrupole moment Q of +231 mb (Stone, IAEA, INDC(NDS)-0833, 2021).", "The isomer shift is against Ru metal, from the density at the nucleus by a straight line that is fitted to the measured shifts of 11 sites. Four of those are complex ions, which we calculated in salts of our own choice. We haven't compared this nucleus's calculated couplings with measured ones."], "values": {"sites": {"Ru": {"isomer_shift_mm_per_s": 0.05, "quadrupole_coupling_mm_per_s": -2.35, "Vzz_1e21_V_per_m2": -30.4, "asymmetry": 0, "Vzz_axis": "along c (towards a neighbouring C)"}}}, "structure": {"cell": {"a": 4.929, "c": 3.844}, "sites": [["Y", "2e", 0, 0.5, 0.5], ["Ru", "1a", 0, 0, 0], ["Cu", "1c", 0.5, 0.5, 0], ["C", "1b", 0, 0, 0.5]], "relaxed_in": "r²SCAN", "starting_structure": "a calculated one from the Alexandria database"}, "ground_state": {"method": "r²SCAN", "program": "dft", "energy_above_hull_meV_per_atom": 17, "magnetic_order": "none"}, "notes_on_the_results": {"notes": ["By Löwdin's projections, Ru's d orbitals hold 7.21 electrons, and dxy + dx²−y² − (dxz + dyz)/2 − dz² is +0.58, with z along the axis of Vzz. These counts move charge from anions to cations, so they compare only between sites with like neighbours, and to about 0.03 electron. A positive imbalance makes Vzz more positive, but uneven p orbitals, which aren't counted, often outweigh it."]}, "run_times": {"this_property": ["r²SCAN single point with electric field gradients, 2 runs (5 atoms): 12 s (1,944 k-points) and 21 s (4,312 k-points) on 4 vCPUs (AMD EPYC).", "r²SCAN single point (5 atoms, 882 k-points): 11 s on 4 vCPUs (AMD EPYC).", "Together these used 2.9 vCPU-minutes."]}}